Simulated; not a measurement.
{"formula": "YH3", "space_group": "Fm-3m", "property": "band gap", "method": {"name": "HSE06, without phonons or spin–orbit coupling", "program": "dft", "known_error": "In our tests HSE06 closed several narrow gaps, of up to 0.3 eV, and an optical one of 0.75 eV. A zero can also be false where the real crystal has a lower symmetry."}, "caution": "The crystal's structure or ground state is in some doubt; see the notes after the results.", "values": {"band_gap_eV": 0.0}, "measured": ["Measured on YH3 (hexagonal, P-3c1): band gap 2.6 eV.", "Measured on YH3 (P-3c1): optical gap 2.8 eV."], "structure": {"cell": {"a": 5.157}, "sites": [["Y", "4a", 0, 0, 0], ["H", "4b", 0.5, 0.5, 0.5], ["H", "8c", 0.25, 0.25, 0.25]], "relaxed_in": "r²SCAN", "starting_structure": "a calculated one from the Materials Cloud three-dimensional crystals database, as copied in the data set Massive Atomic Diversity"}, "ground_state": {"method": "r²SCAN", "program": "dft", "energy_above_hull_meV_per_atom": 85, "band_gap_eV": 0.0, "magnetic_order": "none"}, "notes_on_the_results": {"notes": ["The valence and conduction bands overlap, by at least 0.22 eV.", "The remaining notes are on the crystal's structure and ground state.", "The crystal lies 85 meV per atom above another structure of this formula, a measured one (COD 1527835) in space group P-3c1."]}, "run_times": {"this_property": ["HSE06 single point with band energies (4 atoms, 432 k-points, bands at 5 k-points): 7 s on 16 vCPUs (AMD EPYC)."]}}